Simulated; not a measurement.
{"formula": "Na2FeF6", "space_group": "I4/mmm", "property": "relaxed structure and formation energy", "method": {"name": "r²SCAN+U (U = 2.5 eV on Fe)", "program": "dft", "known_error": "On oxides and halides with a U in our tests, it missed measured formation enthalpies by 0.03 eV per atom and volumes by 1% on average. Its competing phases and elements may have used any of our builds. Put on one zero, their energies agreed within 0.13 meV per atom in nine of ten, but about one magnetic run in fifty ended in another state."}, "notes": ["The hull is built from a list of measured and predicted phases of these elements, in the same method. Most of those were relaxed by a learned potential and then loosely by DFT, which in a few left the potential's cell as it was.", "The energies of the metals with a U, and of O₂, F₂ and Cl₂, each have a shift that is fitted to measured formation enthalpies.", "In our tests on fluorides of Cr and Co, the method favoured the metal's higher valence by about 0.2 eV per metal atom, which bears on the energy above the hull.", "A label such as F1 counts that element's sites, in the structure's order.", "The formation energy is relative to bcc Na, Fe's fitted energy and F₂'s fitted energy.", "In our tests on five chlorides and bromides, the gap in r²SCAN with a U was up to 1.5 eV too narrow. We have tested no fluoride, whose gap may be several eV too narrow.", "r²SCAN+U can choose the wrong magnetic order, or give one to a crystal that really has none."], "caution": "Some of these results are doubtful; see the notes after them.", "values": {"formation_energy_eV_per_atom": -2.502, "energy_above_hull_meV_per_atom": 81, "band_gap_eV": 0.29, "gap_is_direct": true, "least_direct_gap_eV": 0.29, "density_g_per_cm3": 3.22, "volume_Å3_per_atom": 12.38, "magnetic_order": "ferromagnetic", "kind_of_order_is_decided_in_this_method": false, "net_moment_μB_per_formula_unit": 4.0, "dimensions_of_bonding": 3, "is_polar": false, "nearest_neighbours_Å": {"Fe–F": 1.75, "Na–F": 2.66}, "neighbours": {"Na": "12 F (8 at 2.66 and 4 at 2.81 Å) [NaF₁₂ cuboctahedron]", "Fe": "6 F (2 at 1.75 and 4 at 1.87 Å) [FeF₆ octahedron]", "F1": "1 Fe at 1.75 Å and 4 Na at 2.81 Å", "F2": "1 Fe at 1.87 Å and 4 Na at 2.66 Å"}, "shortest_distances_of_other_pairs_Å": {"Na–Fe": 3.32, "Na–Na": 3.53}, "lowest_mixture_of_other_formulas": [{"formula": "Na3FeF6", "space_group": "P2_1/c", "share_of_atoms": 0.556, "formation_energy_eV_per_atom": -2.903}, {"formula": "NaFeF6", "space_group": "R-3", "share_of_atoms": 0.444, "formation_energy_eV_per_atom": -2.183, "structure_is_from": "OQMD"}], "energy_above_that_mixture_meV_per_atom": 81}, "structure": {"cell": {"a": 5.617, "c": 7.061}, "sites": [["Na", "4d", 0, 0.5, 0.25], ["Fe", "2a", 0, 0, 0], ["F", "4e", 0, 0, 0.2477], ["F", "8h", 0.2355, 0.2355, 0]], "relaxed_in": "r²SCAN+U (U = 2.5 eV on Fe)", "before_relaxation": {"source": "a calculated one from the Open Quantum Materials Database", "space_group": "I4/mmm", "cell": {"a": 5.178, "c": 7.197}, "sites": [["Na", "4d", 0, 0.5, 0.25], ["Fe", "2a", 0, 0, 0], ["F", "4e", 0, 0, 0.2483], ["F", "8h", 0.245, 0.245, 0]]}}, "notes_on_the_results": {"notes": ["DFT reaches this structure both by itself and after a learned potential has taken the relaxation's first steps. No distortion of lower symmetry was looked for, except any that an order of spins or orbitals brings, so the crystal may be unstable against one.", "Through its 12 F, Na shares faces with 6 Na and 4 Fe, and corners with 12 Na. Through its 6 F, Fe shares faces with 8 Na.", "Another structure of this formula, one built by analogy with a form of Li₂FeF₆, in space group C2, lies 79 meV per atom below the crystal. That structure has a formation energy of −2.581 eV per atom and 13.5 Å³ per atom, and is listed with 27 atoms in its primitive cell. On its own mesh of k-points, that structure's gap is 0.7 eV in r²SCAN+U (a full calculation may find another magnetic order, and a gap that differs by about 1 eV).", "The magnetic order is undecided, since the lowest states are too close to rank with confidence.", "The gap depends on the order: in r²SCAN+U and on the same k-points, another state, with opposed spins and no net moment, has a gap that is 0.46 eV wider.", "Occupations of the d shells' natural orbitals, out of 1 for each spin, with U = 2.5 eV on Fe: Fe, majority 0.99 × 4, 0.60 and minority 0.34, 0.29, 0.15 × 2, 0.12.", "The electrons with a U may settle in several states, and this is the lowest that a search found in this cell.", "The band gap is direct, at the zone-boundary point k = (0, 0, 1). Both edges of the gap belong to the majority spin. The valence bands are as high at Γ, to within 0.01 eV. Here k is in the reciprocal axes of the conventional cell."]}, "run_times": {"relaxation_and_ground_state": ["The learned potential PET-OMat, first guess at the structure, which DFT may not use (9 atoms): 12 s on 4 vCPUs (AMD EPYC).", "r²SCAN+U single point, 20 runs (spin-polarised): from 4 s (9 atoms, 72 k-points) to 16 s (36 atoms, 32 k-points, light settings) on 4 vCPUs (AMD EPYC), summing to 2.8 min.", "r²SCAN+U single point, 3 runs (spin-polarised): from 6 s (18 atoms, 108 k-points, light settings) to 17 s (36 atoms, 128 k-points) on 16 vCPUs, summing to 32 s.", "r²SCAN+U search for the lowest filling of the orbitals, 4 runs (9 atoms, 3×3×3 k-mesh, spin-polarised, light settings): 4 to 23 s each on 4 vCPUs (AMD EPYC), summing to 44 s.", "r²SCAN+U relaxation, 4 runs (9 atoms, spin-polarised): from 8 s (72 k-points, 2 steps) to 15 s (144 k-points, 9 steps) on 4 vCPUs (AMD EPYC), summing to 47 s.", "r²SCAN+U relaxation, 2 runs (18 atoms, spin-polarised): 7 s (100 k-points, 2 steps) and 24 s (192 k-points, 12 steps) on 16 vCPUs (AMD EPYC).", "r²SCAN+U single point, 2 runs (light settings): 5 s (9 atoms, 5×5×5 k-mesh) and 8 s (18 atoms, 96 k-points, spin-polarised) on 4 vCPUs (AMD EPYC).", "r²SCAN+U single point with band energies (9 atoms, 8×8×8 k-mesh, bands at 106 k-points, spin-polarised): 10 s on 16 vCPUs (AMD EPYC).", "r²SCAN+U single point with band energies (9 atoms, 8×8×8 k-mesh, bands at 6 k-points, spin-polarised): 11 s on 4 vCPUs (AMD EPYC).", "Together these used 39 vCPU-minutes."]}}